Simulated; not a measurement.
{"formula": "CsLiMoO4", "space_group": "P6_3", "property": "band gap", "method": {"name": "HSE06, without phonons or spin–orbit coupling, but for the values that name the coupling", "program": "dft"}, "caution": "The crystal's structure or ground state is in some doubt; see the notes after the results.", "structure": {"cell": {"a": 5.677, "c": 9.68}, "sites": [["Cs", "2a", 0, 0, 0], ["Li", "2b", "1/3", "2/3", 0.1694], ["Mo", "2b", "1/3", "2/3", 0.785], ["O", "2b", "1/3", "2/3", 0.9677], ["O", "6c", 0.0208, 0.393, 0.7265]], "relaxed_in": "r²SCAN", "starting_structure": "a calculated one from the Open Quantum Materials Database"}, "values": {"band_gap_eV": 6.09, "gap_type": "direct", "valence_top_at": "M", "conduction_bottom_at": "M", "least_direct_gap_eV": 6.09, "band_gap_with_spin_orbit_eV": 6.08}, "measured": ["Measured on CsLiMoO4 (F-43m): optical gap 4.2 eV (single crystal, optical absorption edge)."], "ground_state": {"method": "r²SCAN", "program": "dft", "energy_above_hull_meV_per_atom": 8, "band_gap_eV": 4.99, "magnetic_order": "none"}, "notes_on_the_results": {"notes": ["The gap with spin–orbit coupling is HSE06's, less the 0.01 eV that the coupling takes from the gap in r²SCAN on this structure.", "The remaining notes are on the crystal's structure and ground state.", "The crystal lies 8 meV per atom above another structure of this formula, one from OQMD in space group Cc."], "on_the_method": {"known_error": "In our tests on 35 oxides of early transition metals to which it gave over 4 eV, HSE06's gap was always wider than the measured one, mostly an edge of absorption, by 1.0 eV on average."}}, "run_times": {"this_property": ["HSE06 single point with band energies (14 atoms, 32 k-points, bands at 4 k-points): 46 s on 16 vCPUs (Intel Xeon).", "r²SCAN+SOC single point with band energies (14 atoms, 48 k-points, with a search for the band edges over many further k-points): 28 s on 16 vCPUs (AMD EPYC).", "Together these used 20 vCPU-minutes.", "Of these, the runs added for a study of the band edges with spin–orbit coupling (methods run: r²SCAN+SOC) used 7.5 vCPU-minutes.", "A calculation may also rest on runs that weren't added for it."]}}